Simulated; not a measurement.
{"formula": "Ta3Nb7", "space_group": "C2/m", "property": "optical response and colour of a metal", "method": {"name": "r²SCAN", "program": "dft", "known_error": "In our tests on 21 metals, its reflectance near 633 nm missed the measured one by 4 percentage points in the median, but by 19 to 28 in copper, TiN and AuAl₂, and in an earlier test by 38 in VN."}, "notes": ["The spectrum is that of independent particles, without local fields or spin–orbit coupling. The free electrons' damping isn't calculated, but taken as 0.1 eV. The transitions between bands are smeared by 0.1 eV, and their lifetimes, which would smooth peaks and dips, are left out.", "A reflectance is a flat surface's at normal incidence, and the colour is that of its mirror reflection in daylight. They and ε are means over polarisations. The film is free-standing and has that mean ε, and the sunlight is AM1.5G. The sphere is far smaller than the wavelength, and a value for a range is a mean over photon energy. The dip is the lowest clear local minimum from 390 to 750 nm, and its place is only rough.", "The lowest plasmon is taken as the first energy at which ε₁ rises through zero with an ε₂ under 2, or under 5 if that zero is sharp. The strongest peak of energy loss can lie far higher. Over 8 eV ε₁ often grazes zero, so the plasmon can be many eV wide, and another zero could have counted. Its energy hasn't been tested against measurement."], "values": {"unscreened_plasma_energy_of_free_electrons_eV": 7.59, "least_unscreened_plasma_energy_over_polarisations_eV": 7.51, "polarisation_of_plasmon_and_onset": "none, as they are those of the mean ε", "lowest_plasmon_eV": 13.61, "interband_onset_eV": null, "reflectance_percent": {"450 nm": 52, "550 nm": 48, "633 nm": 50, "650 nm": 52}, "permittivity_at_633_nm": {"ε1": -2.0, "ε2": 13}, "dip_in_reflectance": {"wavelength_nm": 580, "reflectance_percent": 48}, "interband_ε2": {"0.5 eV": 25, "0.75 eV": 9.4, "1 eV": 8.6, "1.25 eV": 10, "1.5 eV": 11, "2 eV": 13, "3 eV": 19, "5 eV": 24}, "plasmonic_quality_−ε1/ε2_at_633_nm": 0.15, "colour_CIELAB": {"L*": 75, "a*": 2, "b*": -4, "C*": 4}, "sunlight_absorbed_by_an_opaque_piece_percent": 31, "daylight_through_a_10_nm_film_percent": 28, "width_of_hyperbolic_range_eV": 0.0, "absorption_of_a_small_sphere_in_water_um2_per_um3": {"400 to 700 nm": 14, "700 to 1350 nm": 4.5}, "mean_interband_ε2_from_800_to_2500_nm": 11}, "structure": {"cell": {"a": 13.609, "b": 4.672, "c": 5.731, "beta": 98.17}, "sites": [["Ta", "2a", 0, 0, 0], ["Ta", "4i", 0.1992, 0, 0.3955], ["Nb", "2c", 0, 0, 0.5], ["Nb", "4i", 0.2008, 0, 0.8951], ["Nb", "4i", 0.4001, 0, 0.2993], ["Nb", "4i", 0.3996, 0, 0.7988]], "relaxed_in": "r²SCAN", "starting_structure": "a calculated one from the Alexandria database"}, "ground_state": {"method": "r²SCAN", "program": "dft", "energy_above_hull_meV_per_atom": 5, "magnetic_order": "none"}, "notes_on_the_results": {"notes": ["The free electrons' plasma energy is 7.59 eV (7.6 along b, 7.6 at 38° from c and 7.5 at 46° from a). The mean ε₁ first rises through zero at 2.06 eV, but with an ε₂ of 14 that is too damped to count as a plasmon. The lowest zero that is sharp, or has little loss, is the plasmon at 13.61 eV.", "Up to 8 eV, the mean ε₂ of the transitions between bands has local peaks of 20 at 2.8 eV and 24 at 5.0 eV. It is already over 1 at 0.3 eV, the lowest energy that is looked at, so no onset is given. A clear window, in which it stays under 1 just above the plasmon, is looked for only where the plasmon lies under 5 eV.", "Between 0.5 and 5 eV, a small sphere of it in water absorbs with its most prominent peak at 3.92 eV, where its cross-section for each volume is 29 μm² per μm³ and ε is 0.19 + 13i for the polarisation that absorbs most. The sphere's plasmon needs ε₁ near −3.5 and a small ε₂.", "From 4.78 eV to 4.89 eV, ε₁ is negative for one polarisation and positive for another, and that is the widest of several such stretches. But to count as hyperbolic it has to be larger in size than ε₂ in both, and no such range is 0.05 eV wide. Within that stretch it comes nearest at 4.83 eV, where ε is −1.5 + 22i at 47° from a and 1.7 + 23i at 39° from c."]}, "run_times": {"this_property": ["r²SCAN single point with independent-particle optics (10 atoms, 384 k-points, 104 empty bands): 12 min on 16 vCPUs (AMD EPYC)."]}}